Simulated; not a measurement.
{"material": "amorphous Si₉Se₉₁", "nominal_atomic_percent": {"Se": 91.0, "Si": 9.0}, "how_its_cells_were_made": "A learned potential (a NEP) cooled 6 melts of about 100 atoms (starting temperature 1200 K) at 0.7 K/ps, under 0.3 GPa, and another, PET-MAD, annealed them. VASP, in r²SCAN+rVV10 without spin, then relaxed each glass's atoms and volume at 0 K. The melts were cooled under a load, which was chosen to bring six trial glasses near their measured densities. So fast a quench leaves more disorder than a real glass has, and the composition may really crystallise or unmix.", "cell": "Number 4 of 6. One cell's values scatter about the glass's.", "atoms_in_the_cell": {"Se": 91, "Si": 9}, "structure": {"method": "A learned potential's quench, last relaxed in r²SCAN+rVV10 by our DFT code.", "cubic_cell_side_angstrom": 14.531, "positions_angstrom": {"Se": [[4.81, 11.16, 7.97], [5.07, 4.48, 13.12], [12.06, 7.19, 6.27], [2.0, 7.72, 13.44], [9.02, 3.28, 14.27], [11.13, 8.67, 13.67], [1.04, 1.19, 2.97], [11.35, 3.06, 7.6], [7.38, 8.22, 12.01], [7.31, 1.88, 9.58], [3.61, 10.5, 9.96], [4.76, 0.53, 3.19], [0.08, 6.77, 3.1], [5.39, 0.77, 10.39], [9.56, 12.96, 2.69], [3.33, 8.43, 2.08], [7.81, 13.91, 1.46], [2.62, 0.21, 6.19], [11.37, 9.71, 10.13], [4.25, 12.86, 12.62], [0.41, 11.81, 4.4], [12.11, 9.68, 3.55], [0.56, 9.07, 7.11], [0.38, 4.73, 1.94], [5.11, 7.95, 11.42], [10.4, 12.31, 5.87], [10.93, 6.25, 8.1], [13.56, 14.4, 7.24], [5.54, 8.14, 5.65], [13.14, 9.56, 14.51], [9.83, 9.42, 3.89], [1.54, 11.48, 9.78], [0.53, 0.84, 12.5], [11.77, 1.97, 2.31], [12.42, 4.09, 10.97], [6.56, 12.25, 4.99], [0.76, 6.64, 10.07], [7.95, 13.18, 12.16], [3.22, 13.82, 0.01], [11.2, 4.07, 14.52], [10.97, 4.86, 4.15], [11.72, 5.51, 12.73], [1.22, 4.3, 12.88], [8.08, 5.69, 4.52], [1.11, 11.28, 6.59], [6.2, 12.2, 1.33], [6.72, 11.32, 11.26], [3.82, 9.14, 13.06], [8.04, 0.89, 5.16], [8.2, 4.07, 2.72], [8.03, 6.14, 12.92], [0.67, 3.28, 9.12], [2.3, 11.95, 3.02], [4.82, 0.69, 6.89], [2.0, 10.25, 1.43], [1.0, 13.56, 13.89], [11.38, 11.89, 9.31], [1.78, 13.9, 9.88], [4.04, 2.45, 13.63], [8.65, 6.7, 7.63], [4.55, 6.25, 8.75], [7.96, 13.46, 8.44], [5.11, 5.52, 0.72], [3.71, 7.5, 6.98], [5.71, 6.38, 4.08], [7.78, 4.73, 6.76], [12.48, 11.05, 1.65], [9.15, 7.9, 2.2], [7.09, 10.45, 0.06], [10.16, 10.14, 12.18], [14.17, 3.66, 5.62], [2.16, 7.47, 3.87], [2.98, 3.66, 4.49], [5.9, 3.83, 2.16], [7.03, 4.22, 9.86], [4.21, 4.0, 8.0], [8.91, 5.0, 11.06], [7.03, 8.7, 1.67], [12.71, 9.28, 7.18], [6.09, 1.3, 14.11], [14.4, 2.65, 13.9], [8.28, 10.0, 8.04], [11.41, 0.68, 7.58], [11.51, 1.1, 4.53], [11.52, 13.68, 14.25], [0.36, 8.17, 11.83], [14.05, 14.2, 9.6], [2.96, 3.0, 9.67], [9.25, 1.54, 12.53], [12.96, 0.26, 1.22], [11.42, 0.78, 12.54]], "Si": [[5.99, 14.35, 12.37], [11.91, 3.23, 5.33], [2.91, 1.39, 4.25], [0.11, 4.61, 10.89], [5.96, 14.47, 5.05], [0.82, 3.36, 3.72], [8.62, 13.24, 4.74], [6.84, 11.55, 8.96], [9.53, 11.89, 7.93]]}}, "density": {"method": "The volume that VASP's r²SCAN+rVV10 gave after the learned potential's quench.", "known_error": "It was about 4% under the measured density in 32 chalcogenide glasses and films.", "g_per_cm3": 4.03}, "thermal_conductivity": {"method": "Calculated by the harmonic theory of Allen and Feldman, in r²SCAN+rVV10 without spin, by our plane-wave PAW DFT code. That relaxed the cell's atoms again at its volume, to 0.003 eV/Å, and found its force constants by perturbation theory, at 300 eV and Γ. They were interpolated to 4×4×4 wavevectors, with the long-ranged forces of the Born charges. A mode's diffusivity sums its couplings to the others by the heat flux, and we gave that sum's delta function a Gaussian's standard deviation of 0.37 meV, which is four spacings of the lower half of the modes. The modes have Bose–Einstein statistics, and the structure is frozen at every temperature. Anharmonicity, the long free paths of sound waves, any electrons' heat and a film's interfaces are left out.", "known_error": "It usually reads low, and it failed its check on changes. For about 35 chalcogenide glasses and films at room temperature, it gave a median of about 0.75 of the measured value, and 0.6 to 1.15 for eight in ten. Most bulk selenides read about 0.7, as did Ge₂Sb₂Te₅, the best-measured film, while one laboratory's films and two Te-rich glasses mostly read high. It followed the changes among bulk Ge–Ga–Se glasses, but among like tellurides it did worse than assuming none. Other temperatures are unchecked, and many such glasses soften or crystallise below 600 K.", "at_300_k_w_per_m_k": 0.128, "along_x_y_and_z_at_300_k_w_per_m_k": [0.133, 0.113, 0.139], "by_temperature_w_per_m_k": {"100 K": 0.119, "150 K": 0.124, "200 K": 0.127, "250 K": 0.128, "300 K": 0.128, "400 K": 0.129, "500 K": 0.13, "600 K": 0.13}}, "dielectric_response": {"method": "Perturbation theory in r²SCAN+rVV10 by our DFT code, on one shifted k-point, with the ions' part from the harmonic modes at Γ. One soft mode can dominate that part in a cell.", "known_error": "These weren't checked against measurements, and defect levels in a quenched cell's gap can inflate them. In 99 chalcogenide cells the electronic constant was a median 6% above that of a method in VASP, and the static one 9%.", "electronic_dielectric_constant": 6.9, "static_dielectric_constant": 8.65, "mean_born_charges_e": {"Se": -0.23, "Si": 2.34}}, "run_times": ["r²SCAN+rVV10 relaxation, perturbation theory with a field and Allen–Feldman sums in our DFT code (100 atoms): 1,292 s on 16 vCPUs (AMD EPYC)."]}